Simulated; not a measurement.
{"property": "adsorption energy", "adsorbate": "WCl5", "adsorbate_name": "tungsten pentachloride", "adsorbate_formula": "Cl5W", "surface": "bare RuAl(110)", "series": ["Adsorption of compounds of W on bare RuAl(110), changing the ligands", "Adsorption of the compounds MCl5 on bare RuAl(110), changing the central atom M", "Adsorption of WCl5 on bare silicides and aluminides, changing the compound"], "definition": "The energy of the slab with one adsorbate, less those of the relaxed clean slab and the free adsorbate, so that a negative one means binding. It has no zero-point, thermal or spin–orbit term.", "method": "Plane-wave PAW DFT, with a dipole correction and Gaussian smearing of 0.2 eV, extrapolated to none. r²SCAN+rVV10 relaxed the slabs at a cutoff of 570 eV with a shifted 2×2 mesh, and their energies are single points with a Γ-centred 3×3 mesh. rev-vdW-DF2 and vdW-DF2 each relaxed the lowest structure and its references again, with no search of its own (so a looser form may be lower in it) and with the slab scaled to its own lattice, at 510 eV (570 for vdW-DF2). The free adsorbate is in a box, at Γ with 0.01 eV of smearing. The DFT code's cutoffs are the middle of a smooth edge, and its single points have its search for lower electronic states. Its runs with the adsorbate are spin-polarised, with a free moment.", "slab": "The slab was cut from the bulk crystal, with 4 atomic layers. The lowest 2 are held at the bulk's places. Its cell has 32 Ru and 32 Al, and one adsorbate on one side, which is 1.00 per nm².", "search": "The learned potential PET-MAD with D3 and another learned potential proposed poses from 208 starts and 48 further moves. DFT took a few steps in 11 trials, and went on to relax 5. The search was for the whole molecule, and didn't look for its reactions, whose products may lie much lower. Starts were put in contact, so a barrier may lie between the gas and a structure here.", "known_errors": "Against 16 measured energies of NH₃ and small organic molecules on Cu, Ag, Au and Pt, r²SCAN+rVV10 failed our check. It missed them by 0.22 eV on average (31% of their mean), always binding too strongly, and changes between like cases by 0.22 eV (42%). The other methods' errors in the energies were 11% in rev-vdW-DF2, 34% in vdW-DF2 and 55% in RPBE (4 cases). None of those adsorbates had Cl or W. Against the RPA on its own structures, on Cu, Ru, Mo and TiN, r²SCAN+rVV10 bound molecules more strongly by 0.42 eV on average (44%, in 38 cases), and atoms and radicals by 0.45 eV (12%, in 17). rev-vdW-DF2 did so by 21% and 13%. In 70 random cases, two searches that were at least as thorough as this one differed by over 0.05 eV in five (by up to 1.2 eV, or about 50%), and in a sixth only one of them found a minimum with the molecule whole. So a lower structure is missed in a few per cent or more. In 25 cases, 1.3 to 2 times the area moved the energy by 0.02 eV on average (1%), and 0.19 at most. On ten metallic faces two more held layers moved CO's and O's energies by 0.06 eV on average (2%), and by 0.13 at most.", "notes": ["Relaxed again without the adsorbate, the slab ended magnetic, and 0.08 eV below its first state in r²SCAN+rVV10, and the energies count from that lower one."], "adsorption_energy_eV": {"r²SCAN+rVV10": -4.52, "rev-vdW-DF2": -4.06, "vdW-DF2": -2.61}, "agreement": "The 3 functionals agree on the sign. They span 1.91 eV, or 42% of r²SCAN+rVV10's value.", "lower_product_from_another_start": {"about": "So in r²SCAN+rVV10 the whole adsorbate is at best metastable. The barrier to this wasn't calculated and may be high, and other products may lie lower.", "binding": "It is split into Cl3W (bonded to the surface's Al and Ru) and 2 × Cl (bonded to the surface's Al and Ru). Within the adsorbate 2 W–Cl bonds opened.", "energy_from_the_same_zero_eV": {"r²SCAN+rVV10": -5.2, "rev-vdW-DF2": -4.86, "vdW-DF2": -3.5}}, "log10_of_the_desorption_rate_per_s": {"about": "Only an estimate, which takes the binding energy for the barrier. Its prefactor of 1e16 per second is assumed, and could be off by two or three powers of ten. Each 0.1 eV of error in the energy is about another, and r²SCAN+rVV10 mostly binds too strongly, so the true rate is probably higher, and may lie outside the range. A reaction may come first.", "150 °C": {"r²SCAN+rVV10": -38, "range_over_the_functionals": [-38, -15]}, "300 °C": {"r²SCAN+rVV10": -24, "range_over_the_functionals": [-24, -7]}}, "in_r²SCAN+rVV10": {"geometry": {"about": "A bond here is a distance within 0.4 Å of the sum of two covalent radii, or 0.3 Å with H.", "binding": "Its W is bonded to 1 Al of the surface; 4 of its Cl are each bonded to 1 Ru of the surface.", "bonds_to_the_surface": {"adsorbate W (which had bonds to 5 Cl) to surface Al": {"ang": [2.56], "bond_index_ICOBI": [0.48]}, "adsorbate Cl (which had bonds to 1 W) to surface Ru": {"ang": [2.37, 2.37, 2.37, 2.37], "bond_index_ICOBI": [0.36, 0.36, 0.36, 0.36]}}, "height_of_its_lowest_W_over_the_outermost_Al_and_Ru_ang": 2.25, "its_most_changed_bonds_free_and_adsorbed_ang": {"W–Cl": [[2.225, 2.422], [2.234, 2.42], [2.237, 2.357], [2.309, 2.42]]}, "largest_move_in_the_slab_but_for_H_ang": {"Al": 0.3}, "shortest_distance_to_its_periodic_images_ang": 5.6}, "parts_of_the_energy_eV": {"straining_the_slab": 0.81, "straining_the_adsorbate": 2.35, "between_its_periodic_images_without_the_slab": 0.0, "joining_the_two_in_those_shapes": -7.68}, "rVV10's_term_within_the_whole_eV": -0.76, "bader_charges_e": {"net_on_the_adsorbate's_atoms": -1.21, "at_its_closest_bonds_before_and_after": {"adsorbate W (which had bonds to 5 Cl)": [2.25, 1.34], "surface Al": [1.72, 1.87], "adsorbate Cl (which had bonds to 1 W)": [-0.42, -0.51], "surface Ru": [-1.83, -1.44]}}, "dipole_of_the_free_adsorbate_debye": 0.58, "work_function_clean_and_covered_eV": [4.83, 5.72], "d_band_centre_of_the_clean_site_from_the_fermi_level_eV": {"Ru": -0.92}, "moments_muB": {"free_adsorbate": 1.0, "clean_slab": -0.11, "slab_with_the_adsorbate": 0.78, "of_which_on_the_adsorbate_by_hirshfeld": 1.23, "largest_on_an_atom_of_the_slab": {"Ru": -0.5}}, "vibrations": {"about": "Harmonic and unscaled. The slab is fixed but for atoms bonded to the adsorbate (unless 6.5 or more times as heavy as their partner), so some modes are partly the slab's. The zero-point change is with all of it fixed. The adsorbed list has only modes with over 12% of their kinetic energy on the adsorbate, so it may lack the Al–W stretching against the surface, in which mostly the slab's lighter atom moves. Modes against the surface are rough, and those under 100 cm⁻¹ aren't listed.", "free_per_cm": [420, 410, 390, 362, 335, 188, 169, 166, 143, 108], "adsorbed_per_cm": [333, 302, 295, 294, 291, 263, 262, 259, 258, 151, 143, 140, 131, 123, 120, 107], "change_of_zero_point_energy_on_adsorption_eV": 0.03}, "other_relaxed_structures": [{"binding": "Its W is bonded to 1 Al and 2 Ru of the surface; 4 of its Cl are each bonded to 1 Ru of the surface.", "closest_bonds": ["adsorbate W (which had bonds to 5 Cl) to surface Ru, 2.77 Å", "adsorbate W (which had bonds to 5 Cl) to surface Ru, 2.78 Å"], "moment_muB": 0.23, "energy_from_the_same_zero_eV": -4.35}], "structure": {"about": "In Å, from the slab's nearest atom, with z along the outward normal.", "cell_ang": [[11.907, 0.0, 0.0], [-5.954, 8.42, 0.0], [0.0, 0.0, 27.0]], "adsorbate": ["W -1.53 2.01 2.09", "Cl -3.23 0.31 2.34", "Cl -3.20 3.74 2.35", "Cl 0.18 3.70 2.34", "Cl -1.53 2.01 4.45", "Cl 0.15 0.28 2.35"], "nearest_atoms_of_the_slab": ["Ru 0.00 0.00 0.00", "Ru -3.06 0.00 0.00", "Ru -3.06 4.03 0.00", "Ru 0.00 4.03 0.00", "Al -1.53 2.02 -0.47", "Al 1.54 2.01 -0.24", "Al -4.60 2.02 -0.24", "Al 1.45 -2.19 -0.16", "Al -4.51 -2.19 -0.17", "Ru 2.99 4.15 -0.17", "Ru -6.05 -0.11 -0.17", "Ru 3.00 -0.12 -0.17", "Ru -6.06 4.15 -0.17", "Al -1.54 -2.08 -0.18", "Al -1.53 6.11 -0.18"]}}, "as_the_other_functionals_relaxed_it": {"rev-vdW-DF2": {"lattice_longer_by_percent": 0.5, "bond_from_its_W_to_Al_ang": 2.56}, "vdW-DF2": {"lattice_longer_by_percent": 2.7, "bond_from_its_W_to_Al_ang": 2.66}}, "orbital_levels_from_the_vacuum_eV": {"about": "An empty level within 1.2 eV of the vacuum is left out.", "r²SCAN+rVV10": {"free_adsorbate": {"highest_filled": -5.87, "lowest_empty": -5.34}}}, "runs_below": "They are those on the slab with its adsorbate, and any that ran out of memory. The references' had like inputs, and are left out with their warnings. The first steps were stopped after six on purpose, which the DFT code can call a failure.", "run_times": ["relaxations with a learned potential, and not DFT (70 atoms): 17 s on one shared H100.", "search for poses with the learned potential PET-MAD-S 1.6.0 and D3 (70 atoms): 777 s on 16 vCPUs (AMD EPYC).", "r²SCAN+rVV10 first steps from several poses in the DFT code, 4 runs (70 atoms): 450 to 1,787 s each on 8 vCPUs (AMD EPYC, Intel Xeon).", "r²SCAN+rVV10 relaxation, 3 runs (70 atoms): 750 to 2,083 s each on 8 vCPUs (AMD EPYC, Intel Xeon).", "r²SCAN+rVV10 forces at displaced structures, for vibrations, in the DFT code (70 atoms): 5,970 s on 8 vCPUs (AMD EPYC).", "r²SCAN+rVV10 single point, 3 runs (70 atoms): 446 to 577 s each on 16 vCPUs (AMD EPYC).", "rev-vdW-DF2 relaxation, 2 runs (70 atoms): 156 to 346 s each on 8 vCPUs (AMD EPYC, Intel Xeon).", "rev-vdW-DF2 single point (70 atoms): 162 s on 16 vCPUs (AMD EPYC).", "vdW-DF2 relaxation, 2 runs (70 atoms): 237 to 393 s each on 8 vCPUs (AMD EPYC).", "vdW-DF2 single point (70 atoms): 320 s on 16 vCPUs (Intel Xeon).", "rev-vdW-DF2 single point (70 atoms): 291 s on 8 vCPUs (Intel Xeon).", "vdW-DF2 single point (70 atoms): 118 s on 8 vCPUs (Intel Xeon)."]}